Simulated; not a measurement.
{"formula": "Fe2P", "space_group": "P-62m", "property": "relaxed structure and ground state", "method": {"name": "RPBE", "program": "dft", "in_general": "The crystal is relaxed with density functional theory in a plane-wave PAW code, using RPBE, a GGA functional, with spin. DFT starts from a learned potential's guess (PET-MAD or PET-OMat) where that lies near the starting structure, and from the starting structure too where the guess goes far. A few collinear magnetic orders are tried wherever a moment survives, and the relaxation keeps the starting symmetry unless such an order lowers it. All this is at 0 K, for perfectly ordered crystals, without zero-point energy, spin–orbit coupling, a Hubbard U or long-range dispersion forces."}, "values": {"volume_Å3_per_atom": 11.35, "density_g_per_cm3": 6.95, "formation_energy_eV_per_atom": -0.41, "band_gap_eV": 0.0, "magnetic_order": "ferromagnetic", "net_spin_moment_μB_per_formula_unit": 3.02, "largest_atomic_spin_moment_μB": 2.27}, "structure": {"cell": {"a": 5.848, "c": 3.45}, "sites": [["Fe", "3f", 0.4093, 0, 0], ["Fe", "3g", 0.7427, 0, 0.5], ["P", "1a", 0, 0, 0], ["P", "2d", "1/3", "2/3", 0.5]], "relaxed_in": "RPBE", "starting_structure": "a measured one from the Crystallography Open Database", "before_relaxation": {"space_group": "P-62m", "cell": {"a": 5.868, "c": 3.458}, "sites": [["Fe", "3f", 0.404, 0, 0], ["Fe", "3g", 0.745, 0, 0.5], ["P", "1a", 0, 0, 0], ["P", "2d", "1/3", "2/3", 0.5]]}}, "measured": ["Measured at 295 K: a = 5.868 Å and c = 3.458 Å (Fujii et al., Journal of the Physical Society of Japan, 1979; COD 9012615). The relaxed volume is 0.9% smaller. In the measured cell, the relaxed fractional coordinates put every atom within 0.04 Å of its measured place."], "notes_on_the_results": {"notes": ["Relaxed Fe₂P: space group P-62m, 9 atoms in the primitive cell, 11.35 Å³ per atom, 6.95 g/cm³", "Neighbours: Fe1 has 5 P (1 at 2.39 and 4 at 2.47 Å) and 6 Fe (2 at 2.60 and 4 at 2.71 Å). Fe2 has 4 P (2 at 2.21 and 2 at 2.29 Å) and 8 Fe (2 at 2.60, 2 at 2.61 and 4 at 2.71 Å) [FeP₄ tetrahedron, angles 98 to 115°]. P1 has 9 Fe (6 at 2.29 and 3 at 2.39 Å) [PFe₉ tricapped trigonal prism]. P2 has 9 Fe (3 at 2.21 and 6 at 2.47 Å) [PFe₉ tricapped trigonal prism].", "Formation energy: −0.410 eV per atom, from ferromagnetic bcc Fe (space group Im-3m) and black P (space group Cmce; measured enthalpies usually start from red P or else from white P, which lies higher).", "Magnetism: ferromagnetic, with a net moment of 3.02 μB per formula unit (μ₀M = 1.035 T). The moments within atomic spheres, whose radii are about 0.4 of each atom's shortest bond and so grow with it, are Fe1 2.27, Fe2 0.82, P1 −0.05, P2 −0.05 μB.", "This is the lowest state found from 16 collinear starts. On the structure relaxed from parallel spins, rougher runs with fewer k-points give the states these energies in meV per Fe, by the share of pairs that are opposed: parallel, 0; all of Fe1–Fe1 at 3.45 Å (2.3 μB on only half of the Fe), +40; none of Fe1–Fe2 at 2.60 Å, none of Fe2–Fe2 at 2.61 Å, 2/3 of Fe1–Fe2 at 2.71 Å and none of Fe1–Fe1 at 3.45 Å, +40. With each relaxed and with the full k-points, the best other state (half of Fe1–Fe2 at 2.60 Å, none of Fe2–Fe2 at 2.61 Å, half of Fe1–Fe2 at 2.71 Å and all of Fe1–Fe1 at 3.45 Å) lies 26 meV per Fe higher. The list leaves out further states, from +62 up.", "Band gap (RPBE): none, so it is a metal. The density of states at the Fermi level, averaged over about 0.1 eV, is 0.82 per eV per atom. Its spin polarisation is 76%, in favour of the minority spin."]}, "run_times": {"this_calculation": ["RPBE single point, 9 runs: from 5 s (9 atoms, 112 k-points, spin-polarised) to 48 s (9 atoms, 1,134 k-points, spin-polarised) on 4 vCPUs, summing to 3.2 min.", "RPBE single point, 4 runs (18 atoms, spin-polarised): from 13 s to 41 s (both of those: 180 k-points, light settings) on 16 vCPUs, summing to 90 s.", "RPBE relaxation (9 atoms, 539 k-points, spin-polarised, 6 steps): 22 s on 4 vCPUs (AMD EPYC).", "RPBE relaxation, 3 runs (spin-polarised): from 25 s (9 atoms, 360 k-points, 8 steps) to 80 s (18 atoms, 294 k-points, 13 steps) on 16 vCPUs (Intel Xeon), summing to 2.2 min.", "RPBE single point, 7 runs (spin-polarised, light settings): from 45 s to 3.2 min (both of those: 9 atoms, 360 k-points) on 4 vCPUs, summing to 13 min.", "RPBE single point with band energies (9 atoms, 1,134 k-points, bands at 184 k-points, spin-polarised): 26 s on 16 vCPUs (Intel Xeon).", "Together these used 2.2 vCPU-hours."]}}